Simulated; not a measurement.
{"formula": "BaMgF4", "space_group": "Cmcm", "property": "point defect", "of": {"defect": "Ba vacancy"}, "method": {"name": "r²SCAN supercell at one k-point, searched from several starting structures in PBEsol, corrected for its size, and set against HSE06's band edges", "program": "VASP 6.6.1, with our DFT code for the band edges and the permittivity, and pydefect 0.10.1 for the correction"}, "notes": ["Only the nearest neighbours are listed, so longer bonds may be left out.", "The remaining notes are on the crystal's structure and ground state.", "A real form can lie above another if it is made at high pressure or temperature. DFT can also misrank two forms, as r²SCAN puts rutile above anatase, and hcp Co above bcc.", "The gap of a halide in r²SCAN is typically 25 to 35% too narrow, by our tests."], "caution": "Some of these results are doubtful; see the notes after them.", "structure": {"cell": {"a": 4.153, "b": 14.263, "c": 5.751}, "sites": [["Ba", "4c", 0, 0.3563, 0.25], ["Mg", "4c", 0, 0.0914, 0.25], ["F", "4a", 0, 0, 0], ["F", "4c", 0, 0.5843, 0.25], ["F", "8f", 0, 0.1869, 0.0114]], "relaxed_in": "r²SCAN", "starting_structure": "a calculated one from the Materials Project"}, "values": {"stable_charges": null, "transition_levels": null, "formation_energy_with_fermi_level_at_valence_band_top_eV": null, "formation_energy_with_fermi_level_in_mid_gap_eV": null}, "ground_state": {"method": "r²SCAN", "program": "our DFT code", "energy_above_hull_meV_per_atom": 12, "magnetic_order": "none"}, "notes_on_the_results": {"notes": ["By its imaginary polar vibration the perfect crystal would distort at 0 K, and these numbers are for the undistorted form.", "Charges from +2 to −2 were calculated, in a supercell of 72 atoms whose images lie 11.1 Å apart. There, at one mean-value k-point, away from Γ, VASP relaxed 25 defect structures with PBEsol, and then, with r²SCAN, the best at each charge that the defect held. A relaxation stops, often at its first step in the second functional, once it is predicted to gain under 4 meV more in the first or 8 meV in the second, and that gain is counted. One that runs out of steps may have up to 50 meV left. The size correction (after Kumagai and Oba) uses a static permittivity taken as 10 to 28 by axis. In our DFT code's perturbation theory with r²SCAN a polar vibration is imaginary, at 72i cm⁻¹, so the crystal has no static permittivity of its own, and that vibration is taken as real and very soft.", "The band edges are HSE06's, by our DFT code, 9.4 eV apart. Aligned by the mean electrostatic potential, HSE06's valence-band top lies 1.05 eV below r²SCAN's, and its conduction-band bottom 0.25 eV above r²SCAN's, whose gap is 8.11 eV with the supercell's settings. Unless it is said below, a deep level stays put while those edges move, so its depth changes by that edge's shift.", "The defect's levels aren't settled, since at a charge of +2, +1 and 0 the whole cell rearranged. Started from the same rearrangement, the perfect supercell falls by 0.69 eV in PBEsol, so at the search's rough settings the crystal itself isn't stable.", "The study goes on without counting those runs of the defect, so none of the numbers below is settled. Started from the distortion around one of the defect's states, the perfect supercell falls by 0.69 eV in PBEsol, and each state's energy may hold a gain of that kind. As the Fermi level rises through the gap, the defect's charge goes from +1 to −1, then −2. (+1/−1) lies 1.04 eV above the valence-band top and 8.37 eV below the conduction-band bottom. It takes more than one electron at once (negative U), and there the charge 0 lies 0.26 eV higher. (−1/−2) lies 1.70 eV above the valence-band top and 7.72 eV below the conduction-band bottom.", "At a charge of −2, its 8 nearest F (at first 2.64 to 3.00 Å away) move about 0.15 Å outwards. At a charge of −1, with one unpaired electron and 71% of the atoms' spin on six F, its 8 nearest F (at first 2.64 to 3.00 Å away) move about 0.15 Å outwards. At a charge of +1, with one unpaired electron and 71% of the atoms' spin on three F, one F atom nearby moves 1.8 Å towards the site, and then has 2 F at 1.71 Å.", "Formation energy, not settled: −2.05 eV with the Fermi level in mid-gap (3.59 eV at the valence-band top and −11.46 eV at the conduction-band bottom), under the conditions of growth that favour the defect most, with a chemical potential, counted from the element at 0 K, of −10.37 eV for Ba, in equilibrium with F₂ gas at 1000 K and 1 bar and solid BaF₂ from the Materials Project. Under the conditions that favour it least, it costs 9.39 eV more. Where the energy is below zero, the defect would form until it had moved the Fermi level. These energies put the crystal 12 meV per atom above its competing phases of other formulas, which is within the functional's error, so it is taken as level with them, which narrows the chemical potentials' range or fixes them.", "At a charge of −1 the defect can capture an electron from the conduction-band bottom, which frees 7.72 eV. Its luminescence isn't settled, since its levels aren't, so these numbers are only for information. The atoms then move, by 2.0 amu^½ Å in mass-weighted distance, and give 0.79 eV to phonons, so the emission peaks at 6.93 eV. Of that relaxation, 0.60 eV is the correction for the cell's size, mostly for the ions' polarisation beyond it. The motion and its forces are only those within the cell. By the forces that set off that motion, the phonons' mean energy is 44 meV, and so the Huang–Rhys factor is 18. That makes the band 0.44 eV wide at half its height in the cold, and 0.53 eV at 300 K. The two states' parabolas cross 15.2 eV up, which is the classical barrier to capture without light. Any error in HSE06's gap passes into these energies.", "At a charge of +2, +1 and 0 at least one starting structure didn't settle, or rearranged the whole cell, and is left out. At a charge of 0 or above, the vacancy's holes can bond the anions around it in many ways. So further starting structures brought those anions together, or moved one towards the empty site. The most promising new structures, if any, were also relaxed in r²SCAN, and count where it finds them clearly lower. A still lower one isn't ruled out. Not every starting structure settled in the search for a distortion that traps a hole at a charge of −2, so a lower state at a charge of −1 may have been missed.", "These further numbers aren't settled. States at a charge of +1 and 0 aren't counted, since the whole cell rearranged. If they are counted, then by r²SCAN's own states, at +2, +1, 0, −1 and −2, (+1/0) lies 0.28 eV above the valence-band top, (0/−2) lies 1.75 eV above the valence-band top and the uncounted state at a charge of +1 misses being stable by 0.00 eV. A rearranged cell's energy may include the 0.69 eV that the perfect supercell gains too.", "The remaining notes are on the crystal's structure and ground state.", "Another structure of this formula, a measured one (COD 2104451) in space group Cmc2_1, lies 8 meV per atom below the crystal."], "on_the_method": {"known_error": "This sort of defect wasn't checked systematically, but donors' levels deeper than 0.1 eV were 0.4 eV from measured ones on average, and anion vacancies' 0.6 eV; formation energies were 0.5 eV off for Schottky and Frenkel pairs, nearly all in halides, and a like calculation of neutral oxygen vacancies was 0.8 eV off."}}, "run_times": {"this_property": ["Our DFT code, r²SCAN single point (12 atoms, 48 k-points): 8 s on 4 vCPUs (AMD EPYC).", "Our DFT code, HSE06 single point with band energies (12 atoms, 36 k-points, bands at 1 k-point): 27 s on 16 vCPUs (AMD EPYC).", "Our DFT code, r²SCAN single point with band energies (12 atoms, 135 k-points, bands at 4 k-points): 8 s on 4 vCPUs (AMD EPYC).", "Our DFT code, r²SCAN DFPT Γ-point phonons, permittivity and Born charges with their ground state (12 atoms, 48 k-points, further k-points of its own for the field's response): 20 s on 16 vCPUs (AMD EPYC).", "pydefect, finite-size charge corrections, 25 runs: 1 to 3 s each on 4 vCPUs, summing to 52 s.", "Its runs, timed or not, include those on the perfect crystal, and any on an element, but not those behind its hull of competing phases."]}}